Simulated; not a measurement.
{"formula": "Ba2MgO3", "space_group": "C2/c", "property": "Seebeck coefficient against doping and temperature", "of": {"carriers": "electrons"}, "method": {"name": "Boltzmann equation at a constant relaxation time, on HSE06's bands with spin–orbit coupling, as our own script fitted them to its levels and r²SCAN's", "program": "The DFT code and BoltzTraP2 26.3.1", "known_error": "In our only tests with gaps over 1 eV in r²SCAN, on three oxides and TiCoSb, whose gaps reach 2.2 eV, it fell short of all 14 measured coefficients, typically by a third. Our checks add no k-points between the lines that a note describes, so a value can occasionally be off by several times what they show, above all where many bands cross near an edge, as in a supercell."}, "notes": ["Each mass is that of one parabolic band with as many electrons and the same conductivity or Seebeck coefficient.", "The values without an axis are for grains of all orientations side by side. In so low a symmetry the axes are the conductivity's principal ones, which are found anew at each doping and temperature.", "While one sign of carrier conducts, the coefficient depends on how the relaxation time changes with energy, and not on its length. The second set of values has scattering in proportion to the density of states, which in doped crystals missed measurements by more, nearly always falling short, and sometimes had the wrong sign.", "The highest power factor is sought among the dopings of 10¹⁷ to 10²¹ per cm³ that give the coefficient the carriers' own sign, and leave the Fermi level within 0.5 eV of the gap.", "Doping only moves the Fermi level in the static crystal's bands, which is crude at 10²¹ per cm³. Phonon drag and polarons are left out, and whether the crystal can be so doped or so heated isn't calculated.", "The remaining notes are on the crystal's structure and ground state.", "The gap in r²SCAN is typically 20 to 30% too narrow, by our tests."], "structure": {"cell": {"a": 5.905, "b": 11.415, "c": 12.616, "beta": 93}, "sites": [["Ba", "8f", 0.2358, 0.2054, 0.3496], ["Ba", "8f", 0.2417, 0.1064, 0.9247], ["Mg", "8f", 0.2342, 0.4992, 0.8342], ["O", "4e", 0, 0.002, 0.25], ["O", "4e", 0, 0.413, 0.25], ["O", "8f", 0.1758, 0.3319, 0.8677], ["O", "8f", 0.2214, 0.0973, 0.5368]], "relaxed_in": "r²SCAN", "starting_structure": "a calculated one from the Materials Project"}, "values": {"net_doping_per_cm3": [1e+18, 1e+19, 1e+20, 1e+21], "seebeck_coefficient_microvolt_per_K": {"300 K": [-611, -413, -221, -62], "600 K": [-690, -492, -295, -112], "900 K": [-733, -535, -337, -147]}, "seebeck_coefficient_with_scattering_by_density_of_states_microvolt_per_K": {"300 K": [-562, -366, -190, -47], "600 K": [-657, -459, -265, -85], "900 K": [-699, -501, -303, -113]}, "seebeck_coefficient_by_axis_microvolt_per_K": {"best conducting": {"300 K": [-608, -410, -218, -58], "600 K": [-685, -487, -290, -109], "900 K": [-730, -532, -334, -147]}, "second": {"300 K": [-613, -415, -222, -61], "600 K": [-688, -490, -293, -107], "900 K": [-728, -529, -331, -138]}, "third": {"300 K": [-619, -422, -239, -88], "600 K": [-727, -529, -333, -145], "900 K": [-774, -575, -377, -180]}}, "conductivity_over_relaxation_time_1e18_per_ohm_m_s": {"300 K": [0.021, 0.21, 2.0, 21], "600 K": [0.021, 0.21, 2.1, 21], "900 K": [0.021, 0.21, 2.1, 20]}, "conductivity_over_relaxation_time_by_axis_1e18_per_ohm_m_s": {"best conducting": {"300 K": [0.03, 0.3, 3.0, 29], "600 K": [0.029, 0.29, 2.9, 28], "900 K": [0.029, 0.29, 2.8, 28]}, "second": {"300 K": [0.027, 0.27, 2.7, 29], "600 K": [0.028, 0.28, 2.8, 28], "900 K": [0.027, 0.27, 2.7, 26]}, "third": {"300 K": [0.0041, 0.041, 0.4, 6.1], "600 K": [0.005, 0.051, 0.52, 6.8], "900 K": [0.006, 0.061, 0.62, 7.3]}}, "fermi_level_above_the_conduction_band_bottom_eV": {"300 K": [-0.12, -0.06, 0.01, 0.15], "600 K": [-0.29, -0.17, -0.04, 0.14], "900 K": [-0.48, -0.3, -0.11, 0.12]}, "conductivity_mass_in_electron_masses": {"300 K": [1.4, 1.4, 1.4, 1.3], "600 K": [1.4, 1.4, 1.4, 1.3], "900 K": [1.4, 1.4, 1.4, 1.4]}, "seebeck_mass_in_electron_masses": {"300 K": [2.5, 2.5, 2.5, 2.1], "600 K": [2.3, 2.3, 2.3, 2.1], "900 K": [2.1, 2.1, 2.1, 2.0]}, "highest_power_factor_over_relaxation_time_1e10_W_per_m_K2_s": {"300 K": 11, "600 K": 28, "900 K": 44}, "doping_at_that_power_factor_per_cm3": {"300 K": 3e+20, "600 K": 6e+20, "900 K": 9e+20}, "seebeck_coefficient_at_that_power_factor_microvolt_per_K": {"300 K": -147, "600 K": -151, "900 K": -159}, "gap_of_these_bands_eV": 5.06}, "ground_state": {"method": "r²SCAN", "program": "dft", "energy_above_hull_meV_per_atom": 31, "magnetic_order": "none"}, "notes_on_the_results": {"notes": ["The bands are r²SCAN's, corrected by a fit to HSE06's own levels at 48 k-points. Near the edges the fit misses a point that is left out of it by about 6 meV, on average.", "The bands have a gap of 5.06 eV.", "The sums count the calculated bands' states within 1.2 eV of the band edges, with BoltzTraP2's limit on the Fermi function's argument (fd._FD_XMAX) set to 60. For the second set, our script finds the mean squared velocity at each energy in bins of 0.005 meV, on up to eight randomly shifted k-meshes.", "BoltzTraP2 interpolated the bands from 400 k-points that symmetry leaves distinct, and misses further points near the edges by about 2 meV. The crystal's lattice planes lie up to 12.6 Å apart, so each k-point near a band edge was put on a line of 12 across the zone, at right angles to those planes. As a check, the sums were repeated with lines of half as many, and with a Fourier series that is smoother from one line to the next, each time with other random shifts. That changes the given tables of Seebeck coefficients and conductivities by 4% or less, with a coefficient's size taken as at least 86 μV/K and at most 500."]}, "run_times": {"this_property": ["r²SCAN+SOC single point with band energies, 6 runs (24 atoms, 24 k-points): from 15 s (bands at 6 k-points) to 53 s (bands at 54 k-points) on 16 vCPUs (AMD EPYC), summing to 3.2 min.", "Gaussian-process model of a hybrid's correction to the bands, 4 runs: 1 to 2 s each on 4 vCPUs (AMD EPYC), summing to 7 s.", "HSE06+SOC single point with band energies, 6 runs (24 atoms, 12 k-points, light settings): from 60 s (bands at 6 k-points) to 89 s (bands at 9 k-points) on 32 vCPUs (AMD EPYC), summing to 7.5 min.", "r²SCAN+SOC single point with band energies, 4 runs (24 atoms, 24 k-points, bands at 68 k-points): 70 to 74 s each on 16 vCPUs (Intel Xeon), summing to 4.8 min.", "BoltzTraP2, band interpolation and Boltzmann transport, 3 runs (24 atoms, 32 bands): from 34 s (232 irreducible k-points) to 36 s (400 irreducible k-points) on 4 vCPUs (AMD EPYC), summing to 1.8 min.", "Together these used 6.3 vCPU-hours."]}}